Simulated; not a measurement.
{"formula": "BaAu2SnSeS3", "space_group": "P1", "property": "electronic permittivity and Born charges", "method": {"name": "HSE06 perturbation theory, with the ions held, on the structure from r²SCAN+rVV10", "program": "dft", "known_error": "In our tests of HSE06 on 19 crystals without moments, the electronic permittivity was typically 2% from the measured one, and at worst 35% too low."}, "notes": ["The indices and the reflectance, at normal incidence, hold well below the gap and above the vibrations, and the polarisability is by Clausius and Mossotti's relation. A single permittivity is a mean over directions, and the single index and the reflectance follow from the mean electronic permittivity. The principal indices are listed lowest first, and the birefringence is their spread.", "Tensors have x along a and y in the plane of a and b, and a Born tensor is that of the atom at its site's listed position, with a row for each direction of the field. An element's sites are numbered in the structure's order.", "The structure's stability wasn't tested in HSE06.", "The values leave out spin–orbit coupling."], "caution": "Some of these results are doubtful; see the notes after them.", "structure": {"cell": {"a": 6.552, "b": 6.53, "c": 6.57, "alpha": 119.42, "beta": 102.71, "gamma": 105.9}, "sites": [["Ba", "1a", 0, 0, 0], ["Au", "1a", 0.3228, 0.504, 0.8239], ["Au", "1a", 0.6934, 0.4989, 0.1655], ["Sn", "1a", 0.5023, 0.0072, 0.497], ["Se", "1a", 0.5038, 0.6004, 0.4594], ["S", "1a", 0.1531, 0.0456, 0.5383], ["S", "1a", 0.496, 0.9617, 0.1053], ["S", "1a", 0.8568, 0.3851, 0.8709]], "relaxed_in": "r²SCAN+rVV10", "starting_structure": "a calculated one from the Open Quantum Materials Database"}, "values": {"electronic_permittivity": 6.13, "refractive_index": 2.48, "principal_refractive_indices": [2.332, 2.452, 2.636], "birefringence": 0.303, "reflectance_below_the_gap": 0.18, "electronic_polarisability_Å3_per_formula_unit": 32.1, "electronic_permittivity_tensor": [[6.02, -0.02, -0.63], [-0.02, 6.03, 0.39], [-0.63, 0.39, 6.35]], "born_charges_e": [{"site": "Ba", "mean": 2.89, "tensor": [[2.98, 0.05, 0.45], [0.05, 2.99, -0.26], [0.44, -0.28, 2.71]]}, {"site": "Au1", "mean": 0.46, "tensor": [[0.31, 0.16, -0.15], [0.13, 0.61, 0.36], [-0.18, 0.29, 0.45]]}, {"site": "Au2", "mean": 0.4, "tensor": [[0.49, 0.2, -0.37], [0.24, 0.28, 0.04], [-0.35, 0.07, 0.44]]}, {"site": "Sn", "mean": 3.01, "tensor": [[2.81, -0.61, -0.26], [-0.65, 2.73, 0.25], [-0.27, 0.23, 3.49]]}, {"site": "Se", "mean": -1.51, "tensor": [[-1.26, 0.18, -0.16], [0.06, -1.71, -0.06], [0, -0.42, -1.56]]}, {"site": "S1", "mean": -1.77, "tensor": [[-2.1, -0.1, -0.02], [0.07, -1.44, 0.04], [0.41, 0.06, -1.76]]}, {"site": "S2", "mean": -1.76, "tensor": [[-1.72, -0.05, 0.4], [0.13, -1.67, 0.05], [0.22, 0.41, -1.89]]}, {"site": "S3", "mean": -1.73, "tensor": [[-1.51, 0.16, 0.1], [-0.02, -1.79, -0.43], [-0.28, -0.37, -1.89]]}]}, "ground_state": {"method": "r²SCAN+rVV10", "program": "dft", "energy_above_hull_meV_per_atom": 32, "magnetic_order": "none"}, "notes_on_the_results": {"notes": ["Where the gap without exact exchange is narrow or closed, as it is here, HSE06's electronic permittivity can be far off.", "The remaining notes are on the crystal's structure and ground state.", "At its size, the gap in r²SCAN+rVV10 is typically 20 to 40% too narrow, by our tests, and can be under half the real one."]}, "run_times": {"this_property": ["HSE06 single point (8 atoms, 48 k-points): 17 s on 16 vCPUs (AMD EPYC).", "HSE06 DFPT permittivity and Born charges with their ground state (8 atoms, 48 k-points, further k-points of its own for the field's response): 95 s on 32 vCPUs (AMD EPYC).", "Together these used 55 vCPU-minutes."]}}